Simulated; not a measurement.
{"formula": "Pd2Pt3Cu", "space_group": "P-3m1", "property": "relaxed structure and formation energy", "method": {"name": "r²SCAN", "program": "dft", "known_error": "On alloys and other crystals with few anions or none in our tests, it missed measured formation enthalpies by 0.05 eV per atom and volumes by 1.5% on average. Its competing phases and elements may have used any of our builds. Put on one zero, their energies agreed within 0.13 meV per atom in nine of ten, but about one magnetic run in fifty ended in another state."}, "notes": ["A learned potential took the relaxation's first steps, and DFT finished it. No distortion of lower symmetry was looked for, except any that an order of spins or orbitals brings, so the crystal may be unstable against one.", "The values with spin–orbit coupling rest on a further run, with no atom moved and the spins started along c. All the others leave it out.", "The hull is built from a list of measured and predicted phases of these elements, in the same method. Most of those were relaxed by a learned potential and then loosely by DFT, which in a few left the potential's cell as it was.", "In our tests the cohesive energies of 22 transition metals missed by 0.4 eV per atom on average, and a compound carries its elements' errors in proportion.", "The states at the Fermi level are averaged over about 0.1 eV.", "A label such as Pt1 counts that element's sites, in the structure's order.", "The formation energy is relative to fcc Pd (ferromagnetic in r²SCAN, unlike the real metal; the moments lower that metal by about 10 meV per Pd atom), fcc Pt and fcc Cu.", "Our list of phases has no other structure of this formula, so none was compared."], "caution": "Some of these results are doubtful; see the notes after them.", "structure": {"cell": {"a": 2.742, "c": 13.458}, "sites": [["Pd", "2d", "1/3", "2/3", 0.1713], ["Pt", "1a", 0, 0, 0], ["Pt", "2d", "1/3", "2/3", 0.6557], ["Cu", "1b", 0, 0, 0.5]], "relaxed_in": "r²SCAN", "before_relaxation": {"source": "a calculated one from the Open Quantum Materials Database", "space_group": "P-3m1", "cell": {"a": 2.767, "c": 13.583}, "sites": [["Pd", "2d", "1/3", "2/3", 0.1711], ["Pt", "1a", 0, 0, 0], ["Pt", "2d", "1/3", "2/3", 0.6564], ["Cu", "1b", 0, 0, 0.5]]}}, "values": {"formation_energy_eV_per_atom": -0.085, "energy_above_hull_meV_per_atom": 13, "cohesive_energy_eV_per_atom": 4.94, "band_gap_eV": 0.0, "states_at_fermi_level_per_eV_per_atom": 1.42, "unenhanced_sommerfeld_coefficient_mJ_per_K2_per_mol_of_atoms": 3.34, "density_g_per_cm3": 16.33, "volume_Å3_per_atom": 14.61, "magnetic_order": "ferromagnetic", "kind_of_order_is_decided_in_this_method": false, "net_moment_μB_per_formula_unit": 1.07, "formation_energy_with_spin_orbit_eV_per_atom": -0.086, "band_gap_with_spin_orbit_eV": 0.0, "dimensions_of_bonding": 3, "is_polar": false, "nearest_neighbours_Å": {"Pt–Cu": 2.63, "Pd–Pd": 2.74, "Pt–Pt": 2.74}, "neighbours": {"Pd": "6 Pd at 2.74 Å and 6 Pt (3 at 2.80 and 3 at 2.82 Å) [cuboctahedron]", "Pt1": "6 Pt at 2.74 Å and 6 Pd at 2.80 Å [cuboctahedron]", "Pt2": "3 Cu at 2.63 Å, 6 Pt at 2.74 Å and 3 Pd at 2.82 Å [cuboctahedron]", "Cu": "6 Pt at 2.63 Å and 6 Cu at 2.74 Å [cuboctahedron]"}, "lowest_mixture_of_other_formulas": [{"formula": "Pd5Pt2Cu", "space_group": "Immm", "share_of_atoms": 0.444, "formation_energy_eV_per_atom": -0.067, "structure_is_by_analogy": true}, {"formula": "Pt3Cu", "space_group": "Cmmm", "share_of_atoms": 0.333, "formation_energy_eV_per_atom": -0.141, "structure_is_from": "Alexandria"}, {"formula": "Pd2Pt5Cu", "space_group": "I4/mmm", "share_of_atoms": 0.222, "formation_energy_eV_per_atom": -0.095, "structure_is_from": "Alexandria"}], "energy_above_that_mixture_meV_per_atom": 13}, "notes_on_the_results": {"notes": ["The relaxed crystal is itself among the listed phases, one from OQMD.", "The magnetic order is undecided, since the lowest states are too close to rank with confidence. DFT often gives a metal weak moments that the real one lacks, so this one's may not be real.", "Its states at the Fermi level have no value with spin–orbit coupling, since the ground state and the further runs with it and without it don't all have the same net moment, which may or may not be the coupling's doing.", "The moments vanish in a run with spin–orbit coupling, so the magnetic order that is given may exist only without it."]}, "run_times": {"relaxation_and_ground_state": ["The learned potential PET-MAD, first guess at the structure, which DFT may not use (6 atoms): 9 s on 4 vCPUs (Intel Xeon).", "r²SCAN single point, 14 runs: from 6 s (6 atoms, 441 k-points, light settings) to 27 s (6 atoms, 972 k-points, spin-polarised) on 4 vCPUs (AMD EPYC), summing to 3.6 min.", "r²SCAN single point (12 atoms, 384 k-points, spin-polarised, light settings): 20 s on 16 vCPUs (AMD EPYC).", "r²SCAN relaxation, 5 runs: from 14 s (6 atoms, 1,296 k-points, 4 steps) to 22 s (6 atoms, 1,296 k-points, spin-polarised, 4 steps) on 16 vCPUs (AMD EPYC), summing to 85 s.", "r²SCAN single point, 5 runs (12 atoms, spin-polarised): from 32 s (288 k-points, light settings) to 57 s (384 k-points, light settings) on 16 vCPUs (AMD EPYC), summing to 3.8 min.", "r²SCAN single point with band energies (6 atoms, 1,296 k-points, bands at 231 k-points, spin-polarised): 17 s on 16 vCPUs (AMD EPYC).", "r²SCAN single point with density of states (6 atoms, 324 k-points, 2,592-point k-mesh for the density of states, spin-polarised): 11 s on 16 vCPUs (AMD EPYC).", "r²SCAN+SOC single point with density of states, 2 runs (6 atoms, 324 k-points, 2,592-point k-mesh for the density of states): 27 to 32 s each on 16 vCPUs (AMD EPYC).", "r²SCAN+SOC single point with density of states (6 atoms, 324 k-points, 2,592-point k-mesh for the density of states): 3.0 min on 16 vCPUs (AMD EPYC).", "Together these used 2.9 vCPU-hours."]}}